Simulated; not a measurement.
{"step": "Ti(CH3)(NH3)Cl3* → Ti(NH3)Cl3* + CH3*", "face": "TiN(100)", "about": "Part of a network of reactions for the thermal atomic layer deposition of TiN on itself. The slab was cut from the crystal at rev-vdW-DF2's lattice (a = 4.230 Å), and is 6.4 Å thick, with its lowest 50% of atoms held and N and Ti outermost. In rev-vdW-DF2 it had the lowest surface energy of 6 endings with the film's own formula, of 6 low-index faces that aren't polar, each in its smallest cell. In rev-vdW-DF2's tests of this slab with Cl, CO and an adatom, a finer k-mesh than the energies' moved an energy of adsorption by up to 0.03 eV (1.4%), a wider cell (where the site was the same) by 0.010 eV (0.5%), and more held layers by 0.12 eV (6.2%), where the percentages are of those energies' mean size. Its low work function can bring the program's warning of density in the vacuum, but 7.5 Å more vacuum moved the energies of NH₃, NH₂ and Br by under 0.001 eV (0.1% of their binding). Vibrations are taken on a rigid slab, so by the reduced mass the stretch of a bond to one of its N, other than H's, can be a quarter or more too low.", "method": "Plane-wave PAW DFT in our DFT code. rev-vdW-DF2 made the structures and vibrations, from starts that learned potentials proposed, and r²SCAN+rVV10, optB88-vdW and RPBE are single points on those structures. optB88-vdW is close kin to rev-vdW-DF2, so their agreement shows little, and RPBE has no dispersion, so it binds large fragments too weakly. A star marks what is adsorbed. Each fragment is alone in its cell on a clean face, where a film that grows is crowded and rough. Energies are electronic, with no zero-point energy unless they say so. The slab is Ti48N48, with its lowest 48 atoms held, in a cell of 1.07 nm² by 25 Å, with a dipole correction. Its k-mesh is 2×2 shifted for structures and 3×3 for energies, which are extrapolated from a Gaussian smearing of 0.2 eV. Each energy had a search for lower electronic states. rev-vdW-DF2's also tested for a magnet, and the other methods have spin only where it found one. Wavenumbers are with the slab held still, so by the reduced mass the stretch of a bond to one of its atoms is too low, by up to about half where that atom is much the lighter. Reactants and products are each at their lowest found, and apart, from runs that aren't among those timed here. Atoms count as bonded within 1.22 times the sum of their covalent radii plus 0.1 Å, and hollows of different stacking aren't told apart.", "search": "The learned potential PET-MAD began 18 scans and 40 guesses with the bonds half made, and refined the lowest, which it also tried at 24 other places. Another learned potential climbed from 32 copies of the lowest tops. DFT tried 1 of the lowest paths, and a lower one may exist. Moves between sites and conformers are taken to be faster than the step. One calculator jumped between all these structures, which is the likely cause of any warning on its trajectory's energy.", "known_errors": ["Against 15 barriers of small molecules on Ru, Rh, Ir and NiAl, derived from measurements (three are those of functionals that match molecular beams, one of them RPBE), the mean absolute error was 0.41 eV (46% of the mean size) in rev-vdW-DF2, 0.50 (55%) in r²SCAN+rVV10, 0.35 (39%) in optB88-vdW and 0.16 (18%) in RPBE. On average rev-vdW-DF2 put the 7 from the gas 0.56 eV (77%) too low, the 5 splittings on the surface 0.29 eV (31%) too low and the 3 recombinations 0.28 eV (22%) too high. In rev-vdW-DF2, 29 differences between them of over 0.2 eV (0.87 on average) were 58% off, and 86% had the right sign. So rev-vdW-DF2 missed our pass mark (0.2 eV and 25%, with differences under 50% off and 85% right in sign). RPBE met it. Trends between faces are barely tested. No measured case had a halogen, a precursor or a large ligand, or was on Mo or a silicide.", "In all 26 whole reactions that were checked against tabulated enthalpies (of metal halides, carbonyls and RuO₄), all four methods put the way from the gaseous precursor to the film too far uphill, by a mean 1.6 to 1.9 eV a molecule (47% to 57% of the mean size). Their spread doesn't show this error, and how it's shared among the steps is unknown.", "A random 162 steps were searched again on PET-MAD alone, about three times as hard and from another seed. In rev-vdW-DF2 its top was over 0.1 eV lower (about 14% of a typical barrier) in 24, and that much higher in 11. Only 10 of the lower ones were converged saddles that lead to the products, and those were at most 0.5 eV lower.", "As a test of the program alone, VASP made r²SCAN+rVV10 single points on the same structures for 1099 steps of smaller fragments without spin. Its barriers differed from our DFT code's by a mean 0.004 eV (0.6% of their mean size), and by at most 0.03."], "outcome": "The top is a saddle that was converged on DFT's forces, with a negative curvature along its mode. DFT relaxations from its two sides gave the structures before and after it. Those could stop at 0.05 eV/Å, so either may be a shelf and no true minimum.", "top_above_the_reactants_eV": {"rev-vdW-DF2": 1.31, "r²SCAN+rVV10": 1.36, "optB88-vdW": 1.3, "RPBE": 1.3, "range": "0.06 eV, 5% of their mean size (0.06 eV without RPBE)"}, "reaction_energy_eV": {"rev-vdW-DF2": 0.7, "r²SCAN+rVV10": 0.74, "optB88-vdW": 0.66, "RPBE": 0.61, "range": "0.13 eV, 19% of their mean size (0.08 eV without RPBE)", "signs": "agree"}, "rates": {"about": "By transition-state theory, at kT/h over the highest in free energy of the top and the two sides, with no tunnelling, diffusion or count of equivalent paths. Where two fragments meet, a constant is per site, and is to be multiplied by both coverages. The adsorbate's atoms vibrate harmonically on a rigid slab, with imaginary modes and those under 50 cm⁻¹ raised to that, which understates the entropy of what is loosely bound.", "°C": [200, 300, 400], "forward": {"rev-vdW-DF2_zero_point_change_to_the_top_eV": -0.04, "rev-vdW-DF2_prefactor_over_the_top_at_300_°C_per_s": "7.0e+12", "log10_rate_constant_per_s": {"rev-vdW-DF2": [-0.7, 1.7, 3.4], "r²SCAN+rVV10": [-1.3, 1.2, 3.0], "optB88-vdW": [-0.6, 1.8, 3.5], "RPBE": [-0.6, 1.8, 3.4], "range": [0.7, 0.6, 0.5], "range_without_RPBE": [0.7, 0.6, 0.5]}}, "backward": {"rev-vdW-DF2_zero_point_change_to_the_top_eV": 0.01, "rev-vdW-DF2_prefactor_over_the_top_at_300_°C_per_s": "1.1e+12", "log10_rate_constant_per_s": {"rev-vdW-DF2": [5.4, 6.6, 7.4], "r²SCAN+rVV10": [5.3, 6.5, 7.3], "optB88-vdW": [5.2, 6.4, 7.2], "RPBE": [4.6, 5.9, 6.8], "range": [0.8, 0.7, 0.6], "range_without_RPBE": [0.2, 0.2, 0.2]}}}, "in_rev-vdW-DF2": {"apart": {"Ti(CH3)(NH3)Cl3*": "Ti to 1 N and 4 Ti; C to 1 Ti; H to 1 Ti; Cl to 1 Ti (×3)", "Ti(NH3)Cl3*": "Ti to 1 N and 4 Ti; Cl to 1 Ti (×3)", "CH3*": "C to 1 Ti"}, "along_the_path": {"before": {"eV_against_the_top_on_the_structures_mesh": -1.32, "parting_Ti1–C2_Å": 2.22, "bonded": "Ti to 1 N and 4 Ti; C to 1 Ti; H to 1 Ti; Cl to 1 Ti (×3)"}, "top": {"eV_against_the_top_on_the_structures_mesh": 0.0, "parting_Ti1–C2_Å": 3.63, "bonded": "Ti to 1 N and 4 Ti; C to 2 Ti; Cl to 1 Ti (×3)"}, "after": {"eV_against_the_top_on_the_structures_mesh": -0.77, "parting_Ti1–C2_Å": 4.93, "bonded": "Ti to 1 N and 4 Ti; C to 1 Ti; Cl to 1 Ti (×3)"}}, "at_the_top": {"bonds_to_the_slab_Å": {"Ti1–N(s)": [1.99], "Ti1–Ti(s)": [3.01, 3.02, 3.05, 3.11], "C2–Ti(s)": [2.43, 2.59], "Cl6–Ti(s)": [2.52], "Cl7–Ti(s)": [2.54], "Cl8–Ti(s)": [2.51]}, "own_bonds_Å": {"Ti1–Cl6": 2.41, "Ti1–Cl7": 2.36, "Ti1–Cl8": 2.4, "Ti1–N9": 2.27}, "bader_charge_e": -0.85, "bader_charges_e": {"Ti1": 1.64, "C2": -0.43, "Cl6": -0.69, "Cl7": -0.66, "Cl8": -0.68, "N9": -1.08}, "work_function_eV": {"clean": 3.17, "with_it": 3.18}, "d_band_centre_of_the_bonded_atoms_when_clean_eV": 0.79, "moment_of_the_cell_μB": 0.35, "largest_move_of_a_slab_atom_Å": 0.22, "wavenumbers_cm-1": "242i 73 78 79 102 134 141 147 165 172 173 191 220 228 234 253 310 313 321 372 445 548 597 626 1034 1173 1371 1410 1591 1604 2839 2928 3023 3300 3414 3461", "structure_Å": "Ti1 0.00 0.00 2.10; C2 -3.61 0.40 2.07; H3 -3.35 -0.61 2.45; H4 -4.72 0.45 2.22; H5 -3.14 1.20 2.65; Cl6 0.32 -2.36 2.49; Cl7 2.29 0.42 2.51; Cl8 -0.53 2.32 2.48; N9 -1.12 -0.17 4.07; H10 -0.74 0.50 4.74; H11 -1.06 -1.11 4.48; H12 -2.11 0.06 3.94; Ti(s) -2.26 -0.41 0.01; Ti(s) 0.36 -2.17 -0.02; Ti(s) -0.46 2.10 -0.03; Ti(s) 2.10 0.38 -0.03; N(s) -0.06 -0.04 0.12; Ti(s) -4.57 1.16 -0.03"}}, "run_times": ["a search for a fragment's poses with the learned potential PET-MAD (108 atoms): 1,045 s on 16 vCPUs (Intel Xeon).", "a search for a step's saddles with the learned potential PET-MAD (108 atoms): 1,003 s on 16 vCPUs (AMD EPYC).", "rev-vdW-DF2 search for a saddle and its ends in our DFT code, with the learned potential PET-MAD choosing the steps (108 atoms): 1,643 s on 16 vCPUs (Intel Xeon).", "rev-vdW-DF2 relaxation of a slab in our DFT code (96 atoms): 72 s on 16 vCPUs (Intel Xeon).", "rev-vdW-DF2 single point on a slab in our DFT code, with a search for lower electronic states, 2 runs (96 atoms): 53 to 339 s each on 16 vCPUs (AMD EPYC, Intel Xeon).", "r²SCAN+rVV10 single point on a slab in our DFT code, with a search for lower electronic states (96 atoms): 141 s on 16 vCPUs (AMD EPYC).", "optB88-vdW single point on a slab in our DFT code, with a search for lower electronic states (96 atoms): 53 s on 16 vCPUs (AMD EPYC).", "RPBE single point on a slab in our DFT code, with a search for lower electronic states (96 atoms): 125 s on 16 vCPUs (Intel Xeon).", "searches for saddles and their ends with a learned potential, and not DFT (108 atoms): 28 s on one shared H100.", "rev-vdW-DF2 single point on a slab in our DFT code, with a search for lower electronic states (108 atoms): 1,041 s on 32 vCPUs (Intel Xeon).", "r²SCAN+rVV10 single point on a slab in our DFT code, with a search for lower electronic states (108 atoms): 526 s on 32 vCPUs (Intel Xeon).", "optB88-vdW single point on a slab in our DFT code, with a search for lower electronic states (108 atoms): 193 s on 32 vCPUs (AMD EPYC).", "RPBE single point on a slab in our DFT code, with a search for lower electronic states (108 atoms): 475 s on 32 vCPUs (Intel Xeon).", "rev-vdW-DF2 force constants of an adsorbate by finite differences in our DFT code, 2 runs (108 atoms): 854 to 1,111 s each on 16 vCPUs (AMD EPYC)."]}